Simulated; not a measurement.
{"formula": "Rb2PtClF3", "space_group": "Amm2", "property": "relaxed structure and formation energy", "method": {"name": "r²SCAN", "program": "dft", "known_error": "On oxides and halides in our tests, it missed measured formation enthalpies by 0.07 eV per atom and volumes by 1% on average. Its competing phases and elements may have used any of our builds. Put on one zero, their energies agreed within 0.13 meV per atom in nine of ten, but about one magnetic run in fifty ended in another state."}, "notes": ["A learned potential took the relaxation's first steps, and DFT finished it. No distortion of lower symmetry was looked for, except any that an order of spins or orbitals brings, so the crystal may be unstable against one.", "The values with spin–orbit coupling rest on a further run, with no atom moved. All the others leave it out.", "The hull is built from a list of measured and predicted phases of these elements, in the same method. Most of those were relaxed by a learned potential and then loosely by DFT, which in a few left the potential's cell as it was.", "In our tests the cohesive energies of 22 transition metals missed by 0.4 eV per atom on average, and a compound carries its elements' errors in proportion.", "A label such as F1 counts that element's sites, in the structure's order.", "The formation energy is relative to bcc Rb, fcc Pt, Cl₂ molecules and F₂ molecules.", "Our list of phases has no other structure of this formula, so none was compared.", "In our tests on compounds of Rh, Ir, Pd, Pt or Au with oxygen or a halogen, the gap in r²SCAN was typically 30 to 50% narrower than HSE06's, which may itself be too wide.", "With spin–orbit coupling a gap in r²SCAN is usually too narrow, so it needn't be nearer the real one than the gap without."], "structure": {"cell": {"a": 3.874, "b": 9.842, "c": 8.251}, "sites": [["Rb", "4d", 0, 0.2189, 0], ["Pt", "2b", 0.5, 0, 0.2726], ["Cl", "2b", 0.5, 0, 0.5483], ["F", "2b", 0.5, 0, 0.0279], ["F", "4e", 0.5, 0.2019, 0.2649]], "relaxed_in": "r²SCAN", "before_relaxation": {"source": "a calculated one from the Open Quantum Materials Database", "space_group": "Amm2", "cell": {"a": 3.752, "b": 9.685, "c": 8.057}, "sites": [["Rb", "4d", 0, 0.2185, 0], ["Pt", "2b", 0.5, 0, 0.2754], ["Cl", "2b", 0.5, 0, 0.5585], ["F", "2b", 0.5, 0, 0.0216], ["F", "4e", 0.5, 0.207, 0.2658]]}}, "values": {"formation_energy_eV_per_atom": -2.137, "energy_above_hull_meV_per_atom": 37, "cohesive_energy_eV_per_atom": 3.72, "band_gap_eV": 2.51, "gap_is_direct": false, "least_direct_gap_eV": 2.62, "density_g_per_cm3": 4.84, "volume_Å3_per_atom": 22.47, "magnetic_order": "none", "formation_energy_with_spin_orbit_eV_per_atom": -2.134, "band_gap_with_spin_orbit_eV": 2.3, "least_direct_gap_with_spin_orbit_eV": 2.4, "dimensions_of_bonding": 3, "is_polar": true, "nearest_neighbours_Å": {"Pt–F": 1.99, "Pt–Cl": 2.27, "Rb–F": 2.85}, "neighbours": {"Rb": "6 F (2 at 2.85, 2 at 2.91 and 2 at 2.93 Å) and 2 Cl at 3.40 Å [distorted RbF₆Cl₂ cube]", "Pt": "3 F (2 at 1.99 and 1 at 2.02 Å) and 1 Cl at 2.27 Å [PtF₃Cl square]", "Cl": "1 Pt at 2.27 Å and 4 Rb at 3.40 Å", "F1": "1 Pt at 2.02 Å and 4 Rb at 2.91 Å", "F2": "1 Pt at 1.99 Å and 4 Rb (2 at 2.85 and 2 at 2.93 Å)"}, "shortest_distances_of_other_pairs_Å": {"Rb–Pt": 3.67, "Rb–Rb": 3.87, "Pt–Pt": 3.87}, "lowest_mixture_of_other_formulas": [{"formula": "Rb2PtF6", "space_group": "P-3m1", "share_of_atoms": 0.643, "formation_energy_eV_per_atom": -2.391, "structure_is_from": "the Materials Project"}, {"formula": "RbCl", "space_group": "Fm-3m", "share_of_atoms": 0.286, "formation_energy_eV_per_atom": -2.225, "structure_is_from": "the Materials Project"}, {"formula": "Pt", "share_of_atoms": 0.071}], "energy_above_that_mixture_meV_per_atom": 37}, "notes_on_the_results": {"notes": ["No moments survive from a start with parallel spins.", "The band gap is indirect, from the zone-boundary point k = (0.5, 0.5, 0.5) to the zone-boundary point k = (0, 1, 0). The least direct gap lies at the zone-boundary point k = (0.5, 1, 0). Here k is in the reciprocal axes of the conventional cell."]}, "run_times": {"relaxation_and_ground_state": ["The learned potential PET-MAD, first guess at the structure, which DFT may not use (7 atoms): 14 s on 4 vCPUs (Intel Xeon).", "r²SCAN single point, 3 runs (7 atoms): from 7 s (54 k-points, spin-polarised) to 9 s (252 k-points) on 4 vCPUs (Intel Xeon), summing to 24 s.", "r²SCAN relaxation (7 atoms, 54 k-points, 6 steps): 17 s on 4 vCPUs (Intel Xeon).", "r²SCAN single point with band energies, 2 runs (7 atoms, 54 k-points): 13 s (bands at 33 k-points) and 17 s (bands at 86 k-points) on 4 vCPUs (Intel Xeon).", "r²SCAN+SOC single point with band energies (7 atoms, 45 k-points, bands at 11 k-points): 10 s on 4 vCPUs (Intel Xeon).", "r²SCAN+SOC single point with band energies (7 atoms, 45 k-points, with a search for the band edges over many further k-points): 6 s on 16 vCPUs (Intel Xeon).", "Together these used 7.9 vCPU-minutes."]}}